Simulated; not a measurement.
{"formula": "CsAg2ZrCl8", "space_group": "P-1", "property": "orbital make-up of the electronic states", "method": {"name": "r²SCAN+rVV10, with Löwdin's projections of the states", "program": "our DFT code", "known_error": "In our tests on 61 crystals, our DFT code and VASP agreed within 0.05 eV on a centre and 1 point on a share nine times in ten, but another choice of orbitals often changes a share by 10 to 60% of itself, and typically moves a centre by 0.1 eV, or by 0.3 for an early metal's d and 0.7 for a metal's p."}, "notes": ["Our DFT code projects the states on free atoms' orbitals, made orthogonal by Löwdin's method, and our own script averages over energy, so counts and shares are approximate.", "A shell's centre is the mean energy of the middle 80% of its filled states, over all its element's atoms, and its marks are the means around their 10% and 90% points. Its count includes its share of the bonds, so a formally empty shell has one too.", "Energies are from the Fermi level, and states are counted down to −12 eV, or −17 for Cs 5p, Zr 4d and Cl 3p. A shell may have gaps between its marks, so its centre is a mean and needn't be a level. Weight in a distant band can pull a mark far out, and the centre too.", "Densities of states are of both spins, and are converged to about 5%, except beside narrow peaks and in dips. Those at the Fermi level are averaged over about 0.1 eV, so beside a steep edge they take in its tail.", "The empty d shell of Cs isn't projected on, though those of Ca, Sr and Ba are. So the other atoms' figures take in part of that weight, and can read up to about a fifth higher than they would beside one of those three.", "The rest of the states lies in shells that aren't named, such as most elements' outer s, or in no orbital, as between the atoms. Most metals' empty p shells aren't projected on, so their neighbours' counts and shares take in part of that weight.", "These states are calculated without spin–orbit coupling, which would split Cs 5p."], "caution": "The crystal's structure or ground state is in some doubt; see the notes after the results.", "structure": {"cell": {"a": 6.285, "b": 6.493, "c": 8.531, "alpha": 94.04, "beta": 107.59, "gamma": 99.56}, "sites": [["Cs", "1a", 0, 0, 0], ["Ag", "2i", 0.3433, 0.4513, 0.7773], ["Zr", "1f", 0.5, 0, 0.5], ["Cl", "2i", 0.1419, 0.7609, 0.3466], ["Cl", "2i", 0.2515, 0.5261, 0.032], ["Cl", "2i", 0.2902, 0.2946, 0.4871], ["Cl", "2i", 0.4237, 0.9129, 0.7608]], "relaxed_in": "r²SCAN+rVV10", "starting_structure": "a calculated one from the Alexandria database"}, "values": {"filled_shells": {"Cs 5p": {"electrons_per_atom": 6.0, "centre_eV": -6.64, "lower_mark_eV": -6.7, "upper_mark_eV": -6.1}, "Ag 4d": {"electrons_per_atom": 9.7, "centre_eV": -2.43, "lower_mark_eV": -4.0, "upper_mark_eV": -0.9}, "Zr 4d": {"electrons_per_atom": 2.4, "centre_eV": null, "lower_mark_eV": null, "upper_mark_eV": -1.9}, "Cl 3p": {"electrons_per_atom": 5.5, "centre_eV": -2.35, "lower_mark_eV": -4.0, "upper_mark_eV": -0.9}}, "states_at_the_fermi_level_per_eV_per_atom": 0.26, "mean_states_per_eV_per_atom_in_ranges_from_the_fermi_level": {"−1.5 to 0 eV": 0.96, "−0.3 to 0 eV": 0.53, "0 to 0.3 eV": 0.28, "0 to 1.5 eV": 0.056}, "shares_at_the_fermi_level_percent": {"Cl 3p": 63, "Ag 4d": 34, "Zr 4d": 1, "the rest": 2}, "states_at_the_fermi_level_per_eV_per_atom_of_its_element": {"Ag 4d": 0.52, "Zr 4d": 0.023, "Cl 3p": 0.24}}, "ground_state": {"method": "r²SCAN+rVV10", "program": "our DFT code", "energy_above_hull_meV_per_atom": 85, "magnetic_order": "none"}, "notes_on_the_results": {"notes": ["Part of Zr 4d lies far down, among the s bands, which pull its lower mark down to −12.7 eV, and can pull its centre too, which comes out at −3.97 eV, so neither is given as a value.", "Within 1.5 eV of the Fermi level the density of states, per eV and atom and averaged over about 0.1 eV, is highest (1.81) at −1.10 eV. Within 1.5 eV of the Fermi level it is lowest (0.000) at the upper end of that range.", "The remaining notes are on the crystal's structure and ground state.", "The crystal's relaxation moved far from the starting structure.", "Started from a learned potential's guess instead, DFT relaxes the crystal into another form, with space group P-1 and 28.15 Å³ per atom, which is 27 meV per atom lower, and which the energy above the hull doesn't count.", "The ground state's Fermi level lies about 0.3 eV below a gap of about 2.6 eV, with 1 hole between them for every 12 atoms.", "By the formula's charges, there are holes on its Ag or its anions, which r²SCAN+rVV10 may spread too far. So the real crystal may have moments or a gap, as most other salts with such holes do in our calculations."]}, "run_times": {"this_property": ["Our DFT code, r²SCAN+rVV10 single point with density of states (12 atoms, 180 k-points, 968-point k-mesh for the density of states): 1.8 min on 16 vCPUs (Intel Xeon)."]}}